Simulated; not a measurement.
{"formula": "CaO2", "space_group": "Pna2_1", "property": "Bader charges", "method": {"name": "r²SCAN, with Bader's analysis of the density", "program": "our DFT code", "known_error": "In our tests on over 100 crystals, our DFT code's and VASP's mean charges of an element differed by 0.01 e in the median, and by about 0.3 e at most, in perchlorates, where our DFT code's match a calculation with all the electrons."}, "notes": ["A Bader charge is not an oxidation state: in a salt it's usually smaller, and in an alloy it also counts how the atoms share the space.", "Our own script averages the atoms' charges, and gives any maximum of the density on a bond between two like atoms of a non-metal or metalloid to those atoms.", "The remaining notes are on the crystal's structure and ground state.", "The gap in r²SCAN is typically 20 to 30% too narrow, by our tests."], "values": {"mean_charges_e": {"Ca": 1.6, "O": -0.8}, "mean_basin_volumes_Å3": {"Ca": 11.4, "O": 12.9}}, "structure": {"cell": {"a": 7.035, "b": 3.581, "c": 5.908}, "sites": [["Ca", "4a", 0.1264, 0.1534, 0], ["O", "4a", 0.081, 0.3492, 0.3933], ["O", "4a", 0.1653, 0.1592, 0.5946]], "relaxed_in": "r²SCAN", "starting_structure": "a calculated one from the Open Quantum Materials Database"}, "ground_state": {"method": "r²SCAN", "program": "our DFT code", "energy_above_hull_meV_per_atom": 0, "magnetic_order": "none"}, "run_times": {"this_property": ["Our DFT code, r²SCAN single point with Bader charges (12 atoms, 270 k-points): 14 s on 4 vCPUs (AMD EPYC)."]}}